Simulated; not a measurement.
{"formula": "FrAg3O2", "space_group": "P-3m1", "property": "spin–orbit splittings at the band edges", "method": {"name": "r²SCAN with spin–orbit coupling", "program": "dft", "known_error": "In our tests on 11 semiconductors with no atom heavier than tellurium, r²SCAN's split-off energies were typically 5% under the measured ones (in Carrier and Wei, arXiv:cond-mat/0403409), while its gaps are usually too narrow, and its spin splittings have had only one test against measurement (Sakano et al., arXiv:1205.3005)."}, "notes": ["The bands, and so the gap, were made self-consistent with spin–orbit coupling, with no atom moved.", "The crystal has an inversion, which with time reversal keeps every level twofold, so no band's spins are split.", "The remaining notes are on the crystal's structure and ground state.", "Nearly all the compounds of Fr from which the hull is built are copies of like elements' compounds, so a missing competing phase is likelier than usual.", "r²SCAN+rVV10 puts Cu's and Ag's filled d levels too high, so such a compound's gap is typically 0.8 to 1.5 eV too narrow, and can close."], "values": {"r²SCAN_gap_without_the_coupling_eV": 1.6, "r²SCAN_gap_with_the_coupling_eV": 1.57, "valence_top_at": "A", "conduction_bottom_at": "Γ", "valence_spin_splitting_meV": 0, "valence_spin_splitting_coefficient_α_eV_Å": 0, "conduction_spin_splitting_meV": 0, "conduction_spin_splitting_coefficient_α_eV_Å": 0}, "structure": {"cell": {"a": 5.67, "c": 5.177}, "sites": [["Fr", "1a", 0, 0, 0], ["Ag", "3f", 0.5, 0, 0.5], ["O", "2d", "1/3", "2/3", 0.254]], "relaxed_in": "r²SCAN+rVV10", "starting_structure": "a guess, made by putting other elements into another crystal's structure, with its cell estimated from like compounds, by learned potentials and a fit to DFT's volumes"}, "ground_state": {"method": "r²SCAN+rVV10", "program": "dft", "energy_above_hull_meV_per_atom": 73, "magnetic_order": "none"}, "notes_on_the_results": {"notes": ["Without the coupling, neither edge is a threefold level that lies clear of the other bands, so no split-off energy is given."]}, "run_times": {"this_property": ["r²SCAN single point, 2 runs (6 atoms): 3 s (80 k-points) and 7 s (336 k-points) on 4 vCPUs (Intel Xeon).", "r²SCAN single point with band energies, 2 runs (6 atoms, 80 k-points): 4 s (bands at 6 k-points) and 8 s (bands at 75 k-points) on 4 vCPUs (Intel Xeon).", "r²SCAN+SOC single point with band energies (6 atoms, 80 k-points, with a search for the band edges over many further k-points): 30 s on 16 vCPUs (Intel Xeon).", "Together these used 9.5 vCPU-minutes."]}}